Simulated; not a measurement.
{"material": "amorphous SiO₂/largely crystalline HfO₂ with an oxide layer of Pr, at 10.9×10¹⁴ cations/cm²", "family": "thinner and thicker dipole layers between amorphous silica and largely crystalline hafnia", "design": {"dopant": "Pr", "codopant": null, "share": 50, "cations": 12}, "added_cations_1e14_per_cm2": {"Pr": 10.88}, "method": "Learned potentials made this structure. NEP89 quenched the two films, and PET-MAD relaxed them, and then, with every mass set to 25 u, melted the middle of the stack at 5000 K, held it at 3200 K for 4.5 ps, cooled it to 1400 K in 9 ps and then to 100 K, and relaxed it. r²SCAN in our DFT code at 500 eV (PAW, Γ point, dipole correction) then relaxed it for up to 12 steps, towards 0.12 eV/Å. Atoms tagged 0 stayed where the potentials put them, and those tagged 2 moved as one body. The undoped stacks' and crystalline oxides' values were calculated beforehand in our DFT code, with the same PAW files. A threshold shift is the vacuum step of a blank, which is the same stack with a layer of HfO₂, less this stack's. The learned potential is poor for open 4f shells, so it melted La in place of Pr, and only the DFT relaxation tells the two apart. There Pr is trivalent, with its 4f electrons held in the core, so their levels are left out of the gap. The blank's layer has as many cations as this one. What HSE06 adds to the blank is taken from a blank with eight. No cell was tested for whether bonds still join the silica to the hafnia.", "check_against_measurements": "At this dose the method failed its check. With La, Al and Y, mean shifts from the blank were 0.37 V off, where predicting no shift gives 0.29, though the three came out in the measured order. From the stack with no layer, which wasn't the check's zero, they were 0.20 V off. The measured values were interpolated or scaled from other doses, and the other elements and quantities are unchecked at this one. No measured shift was compared for Pr.", "limits": "There is no silicon channel, gate metal or fixed charge, and the layer was put at the interface by hand. The potentials have no explicit long-range electrostatics. PET-MAD's energies favour large dipoles more than r²SCAN's do, so it probably exaggerates differences between layers. The slab's free faces can set its gap. The melt's height is fixed by an assumed volume for each oxide, which the added thickness mostly repeats.", "note": "This is one small glass. Its step scatters from glass to glass by 0.6 to 1.2 V, depending on the layer, so only the mean of many is a prediction. A state's shares are as our DFT code divides it among the atoms, and another division would give other shares.", "caution": "Some of these results are doubtful; see the notes after them.", "zero_of_the_shifts": "The blank only adds HfO₂ to HfO₂, which should shift nothing, yet its vacuum step lies 0.41 ± 0.05 V from that of the stack with no layer, for an unknown cause. So the zero of these shifts is unsure by about that much, and those from the blank were mostly more negative than the measured ones.", "threshold_shift_of_all_cells_V": {"mean": -0.858, "standard_error": 0.08, "cells": 127, "mean_from_the_stack_with_no_layer": -0.445}, "r2SCAN": {"vacuum_step_hafnia_less_silica_eV": -1.387, "slab_gap_eV": 4.09, "highest_filled_state_shares": {"Si": 0.0, "O": 0.95, "Hf": 0.02, "Pr": 0.03}, "lowest_empty_state_shares": {"Si": 0.0, "O": 0.39, "Hf": 0.61, "Pr": 0.0}, "threshold_shift_V": -0.375, "largest_force_left_eV_per_angstrom": 0.688, "dopants": {"Pr": {"effective_coordination_number": 5.37, "oxygen_bond_angstrom": 2.424, "share_of_its_oxygens_on_Si": 0.52, "share_of_its_oxygens_on_Hf": 0.48}}, "Si_O_Si_bridges": 38, "oxygens_on_one_Si": 20, "O_O_bonds": 0}, "structure_from_the_learned_potentials": {"cell_angstrom": [10.5, 10.5, 31.0], "elements": "Si O O Si O O O O O O O O O O Si O O O O Si O Si O Si O O O Si O O Si O Si Si O O O O O Si O O Si Si Si Si Si O O O O O O Si Si O O O Si Si Si Si O O O O O O Si Si O O O O Hf O O Hf Hf O O Hf O O O O O Hf Hf O O Hf Hf O O Hf O O O O O Hf O O O Hf Hf Hf O O Hf O O O Hf O O O O O O O O Hf O Hf Hf Hf Hf O O O O O O O O Hf Hf Hf Hf O O O O O O Pr Pr Pr O O O O Pr Pr O O O O O O Pr Pr O Pr Pr Pr O O Pr O O Pr", "tags": "100111110011010010000000101011011001100100010100000110010011110011111001221221222221111112221121211121212221121212221122112211212111221212221111111111111111111111111111111111", "positions_angstrom": [[4.725, 5.018, 9.793], [6.033, 1.217, 6.358], [3.886, 8.082, 8.674], [4.28, 6.511, 12.23], [9.414, 10.005, 12.594], [10.479, 5.408, 9.771], [10.02, 0.285, 10.048], [5.542, 3.682, 10.472], [4.447, 2.524, 8.085], [1.002, 2.716, 5.322], [5.439, 6.972, 13.324], [10.259, 4.431, 12.186], [8.086, 0.843, 8.044], [1.561, 7.879, 9.834], [3.244, 1.565, 8.615], [6.092, 9.52, 7.891], [1.343, 9.592, 11.731], [9.304, 9.105, 8.093], [6.905, 5.936, 6.087], [1.547, 9.244, 5.925], [5.449, 5.414, 8.337], [9.769, 4.477, 8.554], [0.288, 3.91, 7.454], [2.596, 6.413, 6.048], [4.888, 8.381, 15.54], [10.462, 9.365, 5.646], [7.728, 9.778, 10.242], [6.982, 0.121, 7.061], [4.37, 2.312, 12.514], [5.086, 6.253, 10.837], [2.14, 1.703, 5.936], [10.118, 5.531, 15.953], [6.412, 10.158, 11.126], [4.805, 9.402, 8.862], [7.857, 9.764, 5.992], [9.018, 3.331, 9.382], [3.124, 7.661, 12.058], [8.753, 5.523, 7.864], [1.642, 5.239, 5.45], [4.852, 2.29, 10.981], [5.622, 3.816, 6.186], [9.032, 7.354, 6.03], [8.516, 5.862, 6.3], [5.674, 7.078, 14.992], [4.952, 2.414, 6.534], [0.06, 0.117, 11.647], [9.152, 8.893, 6.458], [4.192, 6.049, 6.029], [2.104, 0.169, 5.384], [2.278, 7.878, 5.343], [9.487, 4.816, 5.439], [3.383, 1.867, 10.234], [0.549, 6.973, 11.97], [5.515, 5.344, 6.702], [2.284, 7.912, 8.426], [6.155, 1.275, 10.879], [2.138, 6.531, 7.603], [2.01, 1.713, 7.573], [8.812, 10.267, 9.104], [1.675, 8.028, 11.429], [0.398, 6.824, 16.601], [10.044, 5.804, 11.3], [3.814, 0.082, 8.452], [1.738, 9.137, 7.529], [8.579, 6.4, 11.571], [7.078, 0.519, 15.807], [5.161, 9.43, 10.426], [7.304, 7.14, 15.085], [6.212, 8.473, 18.336], [0.465, 4.179, 5.864], [3.65, 2.209, 5.587], [6.509, 9.751, 12.663], [7.377, 10.161, 25.612], [2.129, 3.15, 25.629], [7.625, 8.41, 21.649], [2.129, 10.154, 25.617], [4.573, 6.647, 25.678], [2.297, 8.419, 21.564], [6.002, 3.15, 24.138], [9.817, 3.154, 25.675], [7.377, 3.157, 25.605], [0.756, 10.155, 24.145], [9.818, 6.657, 25.669], [1.116, 4.949, 19.876], [6.378, 8.464, 20.028], [6.261, 10.135, 22.016], [3.582, 3.22, 21.744], [5.021, 3.183, 20.298], [7.826, 4.756, 21.381], [2.129, 6.657, 25.628], [4.573, 3.145, 25.673], [0.759, 3.156, 24.154], [2.312, 4.846, 21.544], [8.783, 2.954, 21.084], [10.142, 4.904, 23.86], [2.206, 2.04, 15.773], [2.165, 8.402, 23.666], [8.758, 10.073, 21.138], [3.702, 8.462, 19.949], [10.11, 6.904, 18.076], [7.414, 8.404, 23.661], [10.387, 6.49, 20.102], [10.14, 8.406, 23.854], [3.463, 6.654, 21.753], [2.168, 4.907, 23.673], [8.672, 8.405, 25.243], [3.421, 1.397, 25.251], [4.893, 10.228, 20.4], [2.003, 6.713, 16.912], [7.415, 4.912, 23.656], [2.331, 1.498, 21.57], [4.572, 10.147, 25.676], [0.962, 6.562, 21.987], [9.818, 10.155, 25.668], [8.668, 1.405, 25.24], [7.412, 1.405, 23.654], [1.099, 3.183, 22.074], [6.212, 6.82, 22.015], [10.141, 1.408, 23.856], [4.885, 1.398, 23.854], [3.842, 1.406, 20.038], [0.161, 1.564, 15.898], [4.891, 4.901, 23.863], [3.421, 8.397, 25.251], [6.37, 3.116, 21.978], [4.946, 6.637, 20.393], [8.669, 4.904, 25.243], [0.021, 10.299, 19.875], [6.003, 10.151, 24.143], [3.482, 10.146, 21.829], [5.234, 5.644, 15.651], [8.776, 6.784, 21.399], [2.165, 1.41, 23.666], [4.889, 8.398, 23.86], [8.91, 5.077, 19.57], [7.378, 6.656, 25.622], [5.393, 7.03, 18.256], [0.759, 6.655, 24.151], [6.008, 6.651, 24.148], [3.424, 4.898, 25.256], [7.688, 1.378, 21.557], [3.799, 4.965, 19.857], [5.262, 3.29, 18.276], [1.961, 3.227, 17.345], [7.734, 3.276, 13.497], [9.154, 0.878, 18.682], [0.842, 9.859, 18.049], [3.68, 4.778, 17.379], [8.6, 2.68, 11.429], [2.054, 3.559, 11.94], [1.638, 3.172, 14.238], [0.788, 8.351, 20.156], [6.39, 1.366, 20.036], [3.186, 4.647, 9.975], [7.994, 5.865, 17.353], [10.355, 3.123, 18.791], [0.028, 8.151, 15.742], [7.662, 8.419, 17.699], [4.285, 2.631, 15.48], [8.43, 3.548, 17.048], [0.979, 10.211, 21.929], [6.294, 4.973, 20.185], [2.886, 8.942, 17.396], [8.277, 8.056, 13.055], [1.06, 1.469, 19.979], [9.768, 3.483, 14.807], [5.184, 0.118, 14.74], [9.533, 10.082, 16.551], [3.687, 5.138, 12.842], [3.043, 0.164, 15.849], [6.936, 1.808, 17.674], [5.276, 9.821, 18.217], [0.338, 1.674, 11.988], [5.457, 3.896, 13.982]]}, "structure_after_r2SCAN": {"cell_angstrom": [10.5, 10.5, 31.0], "elements": "Si O O Si O O O O O O O O O O Si O O O O Si O Si O Si O O O Si O O Si O Si Si O O O O O Si O O Si Si Si Si Si O O O O O O Si Si O O O Si Si Si Si O O O O O O Si Si O O O O Hf O O Hf Hf O O Hf O O O O O Hf Hf O O Hf Hf O O Hf O O O O O Hf O O O Hf Hf Hf O O Hf O O O Hf O O O O O O O O Hf O Hf Hf Hf Hf O O O O O O O O Hf Hf Hf Hf O O O O O O Pr Pr Pr O O O O Pr Pr O O O O O O Pr Pr O Pr Pr Pr O O Pr O O Pr", "tags": "100111110011010010000000101011011001100100010100000110010011110011111001221221222221111112221121211121212221121212221122112211212111221212221111111111111111111111111111111111", "positions_angstrom": [[4.68, 5.1, 9.737], [6.033, 1.217, 6.358], [3.886, 8.082, 8.674], [4.24, 6.768, 11.998], [9.317, 10.696, 12.468], [10.518, 5.463, 9.711], [10.087, 0.349, 9.932], [5.435, 3.804, 10.532], [4.447, 2.524, 8.085], [1.002, 2.716, 5.322], [5.407, 7.264, 13.021], [10.023, 4.561, 12.021], [8.086, 0.843, 8.044], [1.476, 7.992, 9.785], [3.244, 1.565, 8.615], [6.092, 9.52, 7.891], [1.071, 9.588, 11.791], [9.304, 9.105, 8.093], [6.905, 5.936, 6.087], [1.547, 9.244, 5.925], [5.449, 5.414, 8.337], [9.769, 4.477, 8.554], [0.288, 3.91, 7.454], [2.596, 6.413, 6.048], [4.739, 8.909, 15.081], [10.462, 9.365, 5.646], [7.793, 9.826, 10.244], [6.982, 0.121, 7.061], [4.562, 2.281, 12.532], [5.043, 6.418, 10.641], [2.14, 1.703, 5.936], [9.943, 6.297, 15.409], [6.449, 10.256, 11.055], [4.805, 9.402, 8.862], [7.857, 9.764, 5.992], [9.038, 3.343, 9.394], [3.131, 7.954, 11.883], [8.753, 5.523, 7.864], [1.642, 5.239, 5.45], [4.86, 2.339, 10.955], [5.622, 3.816, 6.186], [9.032, 7.354, 6.03], [8.516, 5.862, 6.3], [5.569, 7.597, 14.632], [4.952, 2.414, 6.534], [0.096, 0.375, 11.518], [9.152, 8.893, 6.458], [4.192, 6.049, 6.029], [2.104, 0.169, 5.384], [2.278, 7.878, 5.343], [9.487, 4.816, 5.439], [3.388, 1.928, 10.232], [0.744, 6.844, 11.919], [5.515, 5.344, 6.702], [2.284, 7.912, 8.426], [6.174, 1.356, 10.681], [2.138, 6.531, 7.603], [2.01, 1.713, 7.573], [8.845, 10.297, 9.074], [1.618, 8.114, 11.374], [0.203, 7.631, 15.95], [9.985, 5.978, 11.187], [3.814, 0.082, 8.452], [1.738, 9.137, 7.529], [8.702, 6.914, 11.407], [7.107, 1.25, 15.325], [5.204, 9.459, 10.417], [7.188, 7.712, 14.817], [6.218, 9.367, 17.699], [0.465, 4.179, 5.864], [3.65, 2.209, 5.587], [6.58, 10.002, 12.619], [7.429, 11.075, 24.942], [2.181, 4.064, 24.959], [7.655, 9.324, 20.986], [2.181, 11.068, 24.947], [4.624, 7.56, 25.008], [2.326, 9.319, 20.903], [6.054, 4.064, 23.467], [9.868, 4.067, 25.005], [7.428, 4.071, 24.935], [0.808, 11.069, 23.475], [9.87, 7.571, 24.999], [1.2, 5.882, 19.163], [6.37, 9.401, 19.391], [6.285, 11.05, 21.36], [3.606, 4.119, 21.094], [5.063, 4.078, 19.672], [7.858, 5.676, 20.743], [2.181, 7.571, 24.957], [4.625, 4.058, 25.003], [0.81, 4.07, 23.484], [2.345, 5.756, 20.868], [8.816, 3.841, 20.467], [10.194, 5.818, 23.19], [2.133, 2.649, 15.363], [2.217, 9.316, 22.995], [8.798, 10.96, 20.54], [3.71, 9.354, 19.285], [9.996, 7.816, 17.446], [7.465, 9.318, 22.99], [10.43, 7.384, 19.428], [10.192, 9.32, 23.184], [3.508, 7.569, 21.115], [2.22, 5.821, 23.002], [8.723, 9.319, 24.572], [3.473, 2.311, 24.58], [4.905, 11.133, 19.747], [1.818, 7.559, 16.201], [7.467, 5.826, 22.986], [2.353, 2.399, 20.893], [4.624, 11.061, 25.006], [0.994, 7.453, 21.323], [9.87, 11.069, 24.998], [8.72, 2.319, 24.569], [7.464, 2.319, 22.984], [1.125, 4.097, 21.387], [6.268, 7.696, 21.355], [10.193, 2.322, 23.185], [4.937, 2.312, 23.184], [3.855, 2.315, 19.38], [0.062, 2.265, 15.434], [4.942, 5.815, 23.192], [3.473, 9.31, 24.581], [6.415, 4.056, 21.317], [4.987, 7.537, 19.756], [8.72, 5.818, 24.572], [0.025, 11.17, 19.201], [6.055, 11.064, 23.473], [3.519, 11.047, 21.171], [5.189, 6.164, 15.337], [8.811, 7.726, 20.709], [2.217, 2.323, 22.996], [4.941, 9.312, 23.19], [8.994, 5.927, 19.004], [7.43, 7.57, 24.951], [5.441, 7.906, 17.653], [0.811, 7.569, 23.48], [6.06, 7.565, 23.478], [3.476, 5.812, 24.586], [7.737, 2.257, 20.889], [3.846, 5.869, 19.25], [5.264, 4.209, 17.69], [1.809, 3.953, 16.852], [7.655, 3.722, 13.28], [9.081, 1.727, 18.137], [0.766, 10.656, 17.398], [3.483, 5.496, 16.877], [8.56, 2.651, 11.455], [1.906, 3.897, 11.59], [1.628, 3.792, 13.875], [0.853, 9.227, 19.488], [6.386, 2.26, 19.41], [3.132, 4.771, 9.773], [7.822, 6.616, 16.956], [10.286, 3.972, 18.236], [-0.32, 8.833, 14.948], [7.678, 9.316, 17.106], [4.239, 3.158, 15.237], [8.388, 4.334, 16.611], [1.02, 11.095, 21.283], [6.385, 5.91, 19.473], [2.821, 9.601, 16.855], [8.544, 8.488, 13.067], [1.075, 2.314, 19.322], [9.701, 4.198, 14.479], [5.119, 0.688, 14.362], [9.382, 10.845, 15.978], [3.618, 5.395, 12.573], [2.91, 0.743, 15.306], [6.875, 2.639, 17.083], [5.262, 10.692, 17.526], [0.578, 1.882, 11.697], [5.416, 4.328, 13.682]]}, "notes_on_the_results": {"known_limit": "Where our DFT code holds a lanthanide's 4f shell in the core, it uses pslibrary's PAW files with an added f projector. That projector was set by agreement with VASP, so a repeat in VASP isn't wholly independent. "}, "run_times": ["melt and quench of 2 cells with the learned potential PET-MAD, 64 runs (174 atoms): 2,315 to 6,805 s each on 4 vCPUs (AMD EPYC, Intel Xeon).", "r²SCAN relaxation in our DFT code, 128 runs (174 atoms): 188 to 1,014 s each on 16 vCPUs (AMD EPYC, Intel Xeon).", "HSE06 single point in our DFT code, 4 runs (174 atoms): 614 to 946 s each on 16 vCPUs (AMD EPYC, Intel Xeon)."]}